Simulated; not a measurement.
{"formula": "TiRh5", "space_group": "Cmmm", "property": "optical response and colour of a metal", "method": {"name": "r²SCAN", "program": "dft", "known_error": "In our tests on 21 metals, its reflectance near 633 nm missed the measured one by 4 percentage points in the median, but by 19 to 28 in copper, TiN and AuAl₂, and in an earlier test by 38 in VN."}, "notes": ["The spectrum is that of independent particles, without local fields or spin–orbit coupling. The free electrons' damping isn't calculated, but taken as 0.1 eV. The transitions between bands are smeared by 0.1 eV, and their lifetimes, which would smooth peaks and dips, are left out.", "A reflectance is a flat surface's at normal incidence, and the colour is that of its mirror reflection in daylight. They and ε are means over polarisations. The film is free-standing and has that mean ε, and the sunlight is AM1.5G. The sphere is far smaller than the wavelength, and a value for a range is a mean over photon energy. The dip is the lowest clear local minimum from 390 to 750 nm, and its place is only rough.", "The lowest plasmon is taken as the first energy at which ε₁ rises through zero with an ε₂ under 2, or under 5 if that zero is sharp. The strongest peak of energy loss can lie far higher. Over 8 eV ε₁ often grazes zero, so the plasmon can be many eV wide, and another zero could have counted. Its energy hasn't been tested against measurement."], "structure": {"cell": {"a": 3.801, "b": 11.494, "c": 3.817}, "sites": [["Ti", "2a", 0, 0, 0], ["Rh", "2c", 0.5, 0, 0.5], ["Rh", "4i", 0, 0.3361, 0], ["Rh", "4j", 0, 0.1674, 0.5]], "relaxed_in": "r²SCAN", "starting_structure": "a calculated one from the Alexandria database"}, "values": {"unscreened_plasma_energy_of_free_electrons_eV": 5.24, "least_unscreened_plasma_energy_over_polarisations_eV": 4.11, "polarisation_of_plasmon_and_onset": "along a", "lowest_plasmon_eV": 9.64, "interband_onset_eV": null, "reflectance_percent": {"450 nm": 70, "550 nm": 69, "633 nm": 72, "650 nm": 72}, "permittivity_at_633_nm": {"ε1": -16, "ε2": 41}, "dip_in_reflectance": {"wavelength_nm": 500, "reflectance_percent": 69}, "interband_ε2": {"0.5 eV": 146, "0.75 eV": 99, "1 eV": 73, "1.25 eV": 61, "1.5 eV": 52, "2 eV": 39, "3 eV": 27, "5 eV": 5.7}, "plasmonic_quality_−ε1/ε2_at_633_nm": 0.39, "colour_CIELAB": {"L*": 87, "a*": 1, "b*": 0, "C*": 1}, "sunlight_absorbed_by_an_opaque_piece_percent": 26, "daylight_through_a_10_nm_film_percent": 10, "width_of_hyperbolic_range_eV": 0.0, "absorption_of_a_small_sphere_in_water_um2_per_um3": {"400 to 700 nm": 7.3, "700 to 1350 nm": 2.4}, "mean_interband_ε2_from_800_to_2500_nm": 80}, "ground_state": {"method": "r²SCAN", "program": "dft", "energy_above_hull_meV_per_atom": 23, "magnetic_order": "none"}, "notes_on_the_results": {"notes": ["The free electrons' plasma energy is 5.24 eV (5.8 along a, 4.1 along b and 5.6 along c). The plasmon is given for light polarised along a, where the crystal conducts best. With the transitions between bands, the lowest plasmon lies at 9.64 eV, where that polarisation's ε₁ rises through zero and ε₂, with the free electrons' part, is 1.2.", "For light polarised along a, the ε₂ of the transitions between bands is already over 1 at 0.3 eV, the lowest energy that is looked at, so no onset is given. A clear window, in which it stays under 1 just above the plasmon, is looked for only where the plasmon lies under 5 eV.", "The absorption of a small sphere of it in water has no strong, clear peak between 0.5 and 5 eV, but rises to 61 μm² per μm³ by 5 eV. The sphere's plasmon needs ε₁ near −3.5 and a small ε₂."]}, "run_times": {"this_property": ["r²SCAN single point with independent-particle optics (6 atoms, 756 k-points, 57 empty bands): 20 min on 4 vCPUs (AMD EPYC)."]}}